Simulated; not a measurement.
{"formula": "Cu3NiO(PO4)2", "space_group": "P2_1/c", "property": "vacancy", "of": {"defect": "O vacancy", "site": ["O", "4e", 0.3201, 0.0618, 0.4212], "charge": 0}, "method": {"name": "r²SCAN+U (U = 2.4 eV on Ni) supercell, relaxed in a fixed cell", "program": "dft", "known_error": ""}, "notes": ["It is in an antiferromagnetic supercell of 120 atoms that repeats every 9.8 Å.", "With a U, the energy of elemental O has a shift that is fitted to measured formation enthalpies.", "In the compound the chemical potential of O is at most its element's, and wherever it is lower, the vacancy costs less by as much.", "Only the neutral defect was calculated, though in a crystal with a gap a charged one may cost less.", "An element's sites are numbered in the order in which the structure lists them.", "The remaining notes are on the crystal's structure and ground state.", "r²SCAN binds monovalent Cu in oxides too weakly against divalent Cu and the metal, by about 0.1 eV for each Cu atom in our test against measurement. So it makes Cu₂O unstable against CuO and Cu, though the real one is stable.", "r²SCAN+U can choose the wrong magnetic order, or give one to a crystal that really has none."], "caution": "Some of these results are doubtful; see the notes after them.", "structure": {"cell": {"a": 8.204, "b": 9.85, "c": 9.764, "beta": 126.4}, "sites": [["Cu", "4e", 0.0761, 0.0495, 0.4006], ["Cu", "4e", 0.2592, 0.1883, 0.2515], ["Cu", "4e", 0.4211, 0.6077, 0.876], ["Ni", "4e", 0.2684, 0.6456, 0.5018], ["P", "4e", 0.0323, 0.1573, 0.8638], ["P", "4e", 0.389, 0.5981, 0.2474], ["O", "4e", 0.0033, 0.7527, 0.2841], ["O", "4e", 0.1076, 0.0181, 0.8519], ["O", "4e", 0.1642, 0.5617, 0.1089], ["O", "4e", 0.1664, 0.636, 0.6548], ["O", "4e", 0.1792, 0.2354, 0.0291], ["O", "4e", 0.3201, 0.0618, 0.4212], ["O", "4e", 0.4146, 0.6784, 0.3943], ["O", "4e", 0.4499, 0.6911, 0.1551], ["O", "4e", 0.486, 0.5307, 0.6958]], "relaxed_in": "r²SCAN+U (U = 2.4 eV on Ni)", "starting_structure": "a calculated one from the Materials Project"}, "values": {"formation_energy_with_its_atom_put_in_its_element_eV": 3.1, "element_as": "O₂'s fitted energy", "change_of_net_moment_muB": null}, "ground_state": {"method": "r²SCAN+U", "program": "dft", "energy_above_hull_meV_per_atom": 5, "magnetic_order": "antiferromagnetic"}, "notes_on_the_results": {"notes": ["Of the sites that DFT relaxed, the cheapest is O6.", "Relaxing moves the nearest atoms: 4 Cu by between 0.10 Å inwards and 0.18 Å outwards.", "It has a net moment of 0.83 μB. This cell's electrons don't divide between the spins in whole numbers, as a lone defect's would, so its moment is unsure. The crystal's gap in r²SCAN+U is 1.16 eV, and the vacancy leaves 2.0 electrons in it, about 0.4 eV above the valence band, and 1.0 electrons in levels about 0.2 eV under the conduction band. Its empty levels lie down to about 0.2 eV under the conduction band. In so small a cell, the vacancy's energy can lie 0.5 eV from a lone one's.", "Taken as a simple anion's, the vacancy frees two electrons. A U can hold them on single atoms, so relaxations were started with them on chosen atoms, and with none chosen. In the lowest, no single atom with a U takes up much of them. Every start ended in that state. Other placements may be lower.", "A learned potential (PET-OMat) gave DFT its first guess, and found no other low minimum by pushing the atoms around this vacancy. Further sites were relaxed only with that potential, which puts O8, O4, O5 and 5 more higher, though it can misrank them.", "The remaining notes are on the crystal's structure and ground state.", "The crystal has moments on Cu, which has no U, and in our tests on such compounds the gap in r²SCAN+U was typically a third of HSE06's."]}, "run_times": {"this_property": ["The learned potential PET-OMat, relaxations of a supercell with a vacancy (119 atoms, 9 defect positions): 3.8 min on 16 vCPUs (AMD EPYC).", "r²SCAN+U relaxation in a fixed cell, 3 runs (4 k-points, spin-polarised): from 1.8 min (120 atoms, 6 steps) to 2.5 min (119 atoms, 6 steps) on 16 vCPUs (AMD EPYC), summing to 6.2 min.", "r²SCAN+U single point, 3 runs (spin-polarised): from 22 s (60 atoms, 8 k-points) to 3.2 min (119 atoms, 18 k-points) on 16 vCPUs (AMD EPYC), summing to 4.5 min.", "Together these used 3.9 vCPU-hours.", "Its runs, timed or not, include those on the perfect crystal, but not any shared ones behind its element's energy."]}}